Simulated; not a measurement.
{"formula": "MgCdSeS", "space_group": "R3m", "property": "electric field gradients and quadrupole couplings", "method": {"name": "r²SCAN+rVV10", "program": "dft", "known_error": "In our tests on 74 crystals, 83 quadrupole couplings of various elements lay typically 10% from the measured ones, and within 25% four times in five, though small ones can be far off."}, "notes": ["The gradients are for atoms at rest. Vzz is the tensor's principal value of largest size. A coupling is the size of eQVzz/h, for the isotope's tabulated quadrupole moment Q (Stone, IAEA, INDC(NDS)-0833, 2021).", "The remaining notes are on the crystal's structure and ground state.", "The gap in r²SCAN+rVV10 is typically 20 to 30% too narrow, by our tests."], "values": {"sites": {"Mg": {"Vzz_1e21_V_per_m2": 0.36, "asymmetry": 0.0, "Vzz_axis": "along c (towards a neighbouring Se)", "isotope": "25Mg", "quadrupole_coupling_size_MHz": 1.71, "highest_NQR_line_MHz": 0.513}, "Cd": {"Vzz_1e21_V_per_m2": -1.32, "asymmetry": 0.0}, "Se": {"Vzz_1e21_V_per_m2": -2.29, "asymmetry": 0.0}, "S": {"Vzz_1e21_V_per_m2": 2.38, "asymmetry": 0.0, "isotope": "33S", "quadrupole_coupling_size_MHz": 3.99, "highest_NQR_line_MHz": 1.99}}}, "structure": {"cell": {"a": 4.15, "c": 20.441}, "sites": [["Mg", "3a", 0, 0, 0], ["Cd", "3a", 0, 0, 0.4907], ["Se", "3a", 0, 0, 0.8745], ["S", "3a", 0, 0, 0.3667]], "relaxed_in": "r²SCAN+rVV10", "starting_structure": "a calculated one from the Alexandria database"}, "ground_state": {"method": "r²SCAN+rVV10", "program": "dft", "energy_above_hull_meV_per_atom": 68, "magnetic_order": "none"}, "run_times": {"this_property": ["r²SCAN+rVV10 single point with electric field gradients (4 atoms, 392 k-points): 10 s on 4 vCPUs (AMD EPYC)."]}}